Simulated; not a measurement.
{"formula": "VGa", "space_group": "P4/mmm", "property": "plasma frequency and Fermi velocity", "method": {"name": "r²SCAN", "program": "The DFT code and BoltzTraP2 26.3.1", "known_error": "In our tests on 28 metals, its plasma frequencies missed the measured ones by 13% in the median and were mostly too high, most of all in the magnets Fe and FeSn, at 1.7 and 2.6 times the measured."}, "notes": ["BoltzTraP2 interpolated the bands from 301 irreducible k-points. The sums over the Fermi surface are at 300 K, without spin–orbit coupling. The plasma frequency is Drude's, unscreened. All electrons are taken to have one mean free path λ, which isn't calculated. Correlations that make electrons heavier are left out.", "These are the figures of the magnetic order that is given, and can change much with that order.", "The remaining notes are on the crystal's structure and ground state.", "r²SCAN can give a metal moments that are too large, or that the real one lacks, and can choose the wrong order.", "r²SCAN's large moments on V made several metals' volumes over 5% too large in our tests."], "caution": "The crystal's structure or ground state is in some doubt; see the notes after the results.", "values": {"plasma_frequency_eV": 4.46, "rms_fermi_velocity_1e5_m_per_s": 4.65, "resistivity_times_mean_free_path_1e-16_ohm_m2": 12.4, "lowest_plasma_frequency_eV": 4.12, "highest_plasma_frequency_eV": 5.08, "resistivity_times_mean_free_path_along_best_axis_1e-16_ohm_m2": 9.67, "resistivity_times_mean_free_path_along_worst_axis_1e-16_ohm_m2": 14.5}, "structure": {"cell": {"a": 2.726, "c": 3.866}, "sites": [["V", "1a", 0, 0, 0], ["Ga", "1d", 0.5, 0.5, 0.5]], "relaxed_in": "r²SCAN", "starting_structure": "a calculated one from the Alexandria database"}, "ground_state": {"method": "r²SCAN", "program": "dft", "energy_above_hull_meV_per_atom": 0, "magnetic_order": "antiferromagnetic"}, "notes_on_the_results": {"notes": ["The plasma frequency is 4.12 eV in the ab plane and 5.08 along c, with a root mean square of 4.46. On their own k-mesh, these sums have 0.51 states per eV and atom at the Fermi level.", "The resistivity times λ is 14.5 × 10⁻¹⁶ Ω m² in the ab plane and 9.67 along c, with a harmonic mean of 12.4.", "The remaining notes are on the crystal's structure and ground state.", "Learned potentials relaxed some other structures of this formula and put them higher, and DFT didn't calculate them, so one may still be lower."]}, "run_times": {"this_property": ["r²SCAN single point with band energies (4 atoms, 3,456 k-points, bands at 114 k-points, spin-polarised): 18 s on 4 vCPUs (AMD EPYC).", "r²SCAN single point with band energies, 2 runs (4 atoms, 3,456 k-points, spin-polarised): 9 s (bands at 301 k-points) and 13 s (bands at 320 k-points) on 16 vCPUs (AMD EPYC).", "BoltzTraP2, band interpolation and Boltzmann transport, 2 runs (4 atoms, 6 bands): 9 s (114 irreducible k-points) and 9 s (301 irreducible k-points) on 4 vCPUs (Intel Xeon).", "Together these used 8.3 vCPU-minutes."]}}